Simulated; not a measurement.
{"formula": "Rb3Ce2BiSe6", "space_group": "C2/m", "property": "orbital make-up of the electronic states", "method": {"name": "r²SCAN+rVV10, with Löwdin's projections of the states", "program": "our DFT code", "known_error": "In our tests on 61 crystals, our DFT code and VASP agreed within 0.05 eV on a centre and 1 point on a share nine times in ten, but another choice of orbitals often changes a share by 10 to 60% of itself, and typically moves a centre by 0.1 eV, or by 0.3 for an early metal's d and 0.7 for a metal's p."}, "notes": ["Our DFT code projects the states on free atoms' orbitals, made orthogonal by Löwdin's method, and our own script averages over energy, so counts and shares are approximate.", "A shell's centre is the mean energy of the middle 80% of its filled states, over all its element's atoms, and its marks are the means around their 10% and 90% points. Its count includes its share of the bonds, so a formally empty shell has one too.", "Energies are from the valence-band top, and states are counted down to −12 eV, or −17 for Rb 4p, Ce 5d, Bi 6s, Bi 6p and Se 4p. A shell may have gaps between its marks, so its centre is a mean and needn't be a level. Weight in a distant band can pull a mark far out, and the centre too.", "The shares of the highest filled and the lowest empty state are means over any states that are degenerate with them. Those within 0.3 eV can differ, since a flatter band nearby can outweigh that state.", "The rest of the states lies in shells that aren't named, such as most elements' outer s, or in no orbital, as between the atoms. Most metals' empty p shells aren't projected on, so their neighbours' counts and shares take in part of that weight.", "The d shell of Ce is wide enough to take in part of the neighbours' states, so its weight in the filled states can be too high.", "These states are calculated without spin–orbit coupling, which would split Bi 6p, Ce 4f, Rb 4p and Se 4p.", "The remaining notes are on the crystal's structure and ground state.", "r²SCAN leaves the 4f electron of trivalent Ce at the Fermi level, which can make an insulator a metal. A partly filled 4f shell has several states in r²SCAN, and a calculation can end in one that is up to 0.1 eV per atom above the lowest.", "With spin–orbit coupling a gap in r²SCAN+rVV10 is usually too narrow, so it needn't be nearer the real one than the gap without.", "r²SCAN+rVV10 can choose the wrong magnetic order, or give one to a crystal that really has none."], "caution": "The crystal's structure or ground state is in some doubt; see the notes after the results.", "values": {"filled_shells": {"Rb 4p": {"electrons_per_atom": 6.0, "centre_eV": -11.73, "lower_mark_eV": -12.1, "upper_mark_eV": -11.6}, "Ce 5d": {"electrons_per_atom": 1.7, "centre_eV": null, "lower_mark_eV": null, "upper_mark_eV": -2.2}, "Ce 4f": {"electrons_per_atom": 1.2, "centre_eV": -0.23, "lower_mark_eV": -2.0, "upper_mark_eV": 0.0}, "Bi 6s": {"electrons_per_atom": 2.0, "centre_eV": -11.12, "lower_mark_eV": -13.8, "upper_mark_eV": -4.9}, "Bi 6p": {"electrons_per_atom": 2.2, "centre_eV": null, "lower_mark_eV": null, "upper_mark_eV": -3.5}, "Se 4p": {"electrons_per_atom": 4.8, "centre_eV": -2.63, "lower_mark_eV": -4.0, "upper_mark_eV": -1.8}}, "shares_within_0.3_eV_of_the_valence_band_top_percent": {"Ce 4f": 99}, "shares_within_0.3_eV_of_the_conduction_band_bottom_percent": {"Ce 4f": 90, "Ce 5d": 3, "Se 4p": 3, "Bi 6p": 1, "the rest": 2}, "shares_of_the_highest_filled_state_percent": {"Ce 4f": 100}, "shares_of_the_lowest_empty_state_percent": {"Ce 4f": 84, "Ce 5d": 7, "Bi 6p": 4, "Se 4p": 3, "the rest": 3}}, "structure": {"cell": {"a": 7.554, "b": 13.077, "c": 8.283, "beta": 107.67}, "sites": [["Rb", "2a", 0, 0, 0], ["Rb", "4g", 0, 0.3339, 0], ["Ce", "4h", 0, 0.1667, 0.5], ["Bi", "2d", 0, 0.5, 0.5], ["Se", "4i", 0.2364, 0, 0.7037], ["Se", "8j", 0.2335, 0.3343, 0.7039]], "relaxed_in": "r²SCAN+rVV10", "starting_structure": "a calculated one from the Alexandria database"}, "ground_state": {"method": "r²SCAN+rVV10", "program": "our DFT code", "energy_above_hull_meV_per_atom": 0, "magnetic_order": "antiferromagnetic"}, "notes_on_the_results": {"notes": ["Part of Ce 5d lies far down, among the s bands, which pull its lower mark down to −12.1 eV, and can pull its centre too, which comes out at −3.80 eV, so neither is given as a value.", "Part of Bi 6p lies far down, among the s bands, which pull its lower mark down to −10.4 eV, and can pull its centre too, which comes out at −4.54 eV, so neither is given as a value.", "The highest energy at which Rb 4p holds most of the states is −11.38 eV, and the next band begins 0.55 eV above that.", "The remaining notes are on the crystal's structure and ground state.", "Beside the open 4f shell of trivalent Ce, the gap in r²SCAN+rVV10 usually opens at the 4f levels, and one of this size was typically a third of HSE06's in our tests."]}, "run_times": {"this_property": ["Our DFT code, r²SCAN+rVV10 single point with density of states (12 atoms, 4×4×4 k-mesh, 567-point k-mesh for the density of states, spin-polarised): 5.6 min on 16 vCPUs (Intel Xeon)."]}}